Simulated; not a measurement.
{"formula": "Cs3K3Te4Se2", "space_group": "P-62m", "property": "relaxed structure and formation energy", "method": {"name": "r²SCAN+rVV10", "program": "dft"}, "notes": ["A learned potential took the relaxation's first steps, and DFT finished it. No distortion of lower symmetry was looked for, except any that an order of spins or orbitals brings, so the crystal may be unstable against one.", "The values with spin–orbit coupling rest on a further run, with no atom moved. All the others leave it out.", "The hull is built from a list of measured and predicted phases of these elements, in the same method. Most of those were relaxed by a learned potential and then loosely by DFT, which in a few left the potential's cell as it was.", "The formation energy is relative to bcc Cs, bcc K, trigonal Te and trigonal Se.", "Our list of phases has no other structure of this formula, so none was compared.", "Without spin–orbit coupling, a narrow gap in r²SCAN+rVV10 of a compound of Sb, Te, Hg or Tl can be too wide as well as too narrow.", "With spin–orbit coupling a gap in r²SCAN+rVV10 is usually too narrow, so it needn't be nearer the real one than the gap without."], "caution": "Some of these results are doubtful; see the notes after them.", "structure": {"cell": {"a": 9.761, "c": 6.493}, "sites": [["Cs", "3f", 0.2974, 0, 0], ["K", "3g", 0.6672, 0, 0.5], ["Te", "4h", "1/3", "2/3", 0.2179], ["Se", "2e", 0, 0, 0.3163]], "relaxed_in": "r²SCAN+rVV10", "before_relaxation": {"source": "a calculated one from the Open Quantum Materials Database", "space_group": "P-62m", "cell": {"a": 9.944, "c": 6.534}, "sites": [["Cs", "3f", 0.2986, 0, 0], ["K", "3g", 0.6682, 0, 0.5], ["Te", "4h", "1/3", "2/3", 0.219], ["Se", "2e", 0, 0, 0.315]]}}, "values": {"formation_energy_eV_per_atom": -1.03, "energy_above_hull_meV_per_atom": 68, "cohesive_energy_eV_per_atom": 2.74, "band_gap_eV": 0.6, "gap_is_direct": false, "least_direct_gap_eV": 1.03, "density_g_per_cm3": 3.67, "volume_Å3_per_atom": 44.65, "magnetic_order": "none", "formation_energy_with_spin_orbit_eV_per_atom": -1.028, "band_gap_with_spin_orbit_eV": 0.39, "least_direct_gap_with_spin_orbit_eV": 0.98, "dimensions_of_bonding": 3, "is_polar": false, "nearest_neighbours_Å": {"Se–Se": 2.39, "Te–Te": 2.83, "K–Se": 3.46, "Cs–Se": 3.56}, "neighbours": {"Cs": "2 Se at 3.56 Å and 4 Te at 3.72 Å", "K": "2 Se at 3.46 Å and 4 Te at 3.74 Å", "Te": "1 Te at 2.83 Å, 3 Cs at 3.72 Å and 3 K at 3.74 Å", "Se": "1 Se at 2.39 Å, 3 K at 3.46 Å and 3 Cs at 3.56 Å"}, "lowest_mixture_of_other_formulas": [{"formula": "Cs2Te2", "space_group": "Pbam", "share_of_atoms": 0.426, "formation_energy_eV_per_atom": -1.103, "structure_is_from": "the Materials Project"}, {"formula": "K2TeSe", "space_group": "Pnma", "share_of_atoms": 0.407, "formation_energy_eV_per_atom": -1.077, "structure_is_by_analogy": true}, {"formula": "Cs2TeSe2", "space_group": "Cmc2_1", "share_of_atoms": 0.093, "formation_energy_eV_per_atom": -1.042, "structure_is_by_analogy": true}, {"formula": "K5Se3", "space_group": "I4/m", "share_of_atoms": 0.074, "formation_energy_eV_per_atom": -1.258, "structure_is_from": "the Materials Project"}], "energy_above_that_mixture_meV_per_atom": 68}, "notes_on_the_results": {"notes": ["With a gap as narrow as this crystal's, r²SCAN+rVV10 can put the wrong valley lowest, as it does in Ge.", "No moments survive from a start with parallel spins.", "The band gap is indirect, from Γ to A. The least direct gap lies at A."], "on_the_method": {"known_error": "On compounds with a large volume per atom in our tests, it missed measured formation enthalpies by 0.06 eV per atom and volumes by 1.7% on average. Its competing phases and elements may have used any of our builds. Put on one zero, their energies agreed within 0.13 meV per atom in nine of ten, but about one magnetic run in fifty ended in another state."}}, "run_times": {"relaxation_and_ground_state": ["The learned potential PET-MAD, first guess at the structure, which DFT may not use (12 atoms): 12 s on 4 vCPUs (Intel Xeon).", "r²SCAN+rVV10 single point, 2 runs (12 atoms, 36 k-points): 22 s and 62 s (spin-polarised) on 4 vCPUs (Intel Xeon).", "r²SCAN+rVV10 relaxation, 2 runs (12 atoms): 26 s (96 k-points, 6 steps) and 28 s (45 k-points, 7 steps) on 16 vCPUs (Intel Xeon).", "r²SCAN+rVV10 single point with band energies (12 atoms, 80 k-points, bands at 47 k-points): 21 s on 16 vCPUs (Intel Xeon).", "r²SCAN+rVV10 single point with band energies (12 atoms, 80 k-points, bands at 12 k-points): 38 s on 4 vCPUs (Intel Xeon).", "r²SCAN+rVV10+SOC single point with band energies, 2 runs (12 atoms, 36 k-points): 32 s (with a search for the band edges over many further k-points) and 36 s (bands at 10 k-points) on 16 vCPUs (Intel Xeon).", "Together these used 47 vCPU-minutes."]}}